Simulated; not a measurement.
{"formula": "PdSnSb", "space_group": "P2_1/c", "property": "electric field gradients and quadrupole couplings", "method": {"name": "r²SCAN", "program": "our DFT code", "known_error": "In our tests on 74 crystals, 83 quadrupole couplings of various elements lay typically 10% from the measured ones, and within 25% four times in five, though small ones can be far off."}, "notes": ["The gradients are for atoms at rest. Vzz is the tensor's principal value of largest size. A coupling is the size of eQVzz/h, for the isotope's tabulated quadrupole moment Q (Stone, IAEA, INDC(NDS)-0833, 2021).", "Spin–orbit coupling is left out, which can move the gradients at and beside Sn and Sb. In our tests it moved some heavy elements' by next to nothing, and Bi's in Bi₂Se₃ by over half.", "The gradient at Pd is what is left of large parts that cancel. In our repeats of gradients over 0.3 × 10²¹ V/m² that passed our other checks, our DFT code's and VASP's sizes differed by over a quarter at 3 of 36 sites of Pd and 12 of 55 of Pt."], "caution": "Some of these results are doubtful; see the notes after them.", "values": {"sites": {"Pd": {"Vzz_1e21_V_per_m2": 3.24, "asymmetry": 0.52, "isotope": "105Pd", "quadrupole_coupling_size_MHz": 51.7, "highest_NQR_line_MHz": 14.8}, "Sn": {"Vzz_1e21_V_per_m2": 16.6, "asymmetry": 0.92}, "Sb": {"Vzz_1e21_V_per_m2": 10.4, "asymmetry": 0.28, "Vzz_axis": "along a", "isotope": "121Sb", "quadrupole_coupling_size_MHz": 137, "highest_NQR_line_MHz": 40.3}}}, "structure": {"cell": {"a": 6.795, "b": 6.755, "c": 6.906, "beta": 119.58}, "sites": [["Pd", "4e", 0.2409, 0.0038, 0.0076], ["Sn", "4e", 0.1577, 0.6424, 0.823], ["Sb", "4e", 0.3422, 0.1317, 0.6936]], "relaxed_in": "r²SCAN", "starting_structure": "a guess, made by putting other elements into another crystal's structure, and relaxing or resizing it with learned potentials"}, "ground_state": {"method": "r²SCAN", "program": "our DFT code", "energy_above_hull_meV_per_atom": 0, "magnetic_order": "none"}, "notes_on_the_results": {"notes": ["By Löwdin's projections, Sb's p orbital along the axis of Vzz holds 1.06 electrons, and the two across it 1.14 each on average. These counts move charge from anions to cations, so they compare only between sites with like neighbours, and to about 0.03 electron. In our tests an imbalance of under 0.2 electron followed the gradient poorly.", "At Pd and Sn, a coarser mesh of k-points may change the gradient by up to a quarter, or by 0.04 × 10²¹ V/m² where it is small.", "Where the asymmetry is near 1, Vzz's sign and axis say little."]}, "run_times": {"this_property": ["Our DFT code, r²SCAN single point with electric field gradients, 2 runs (12 atoms): 12 s (300 k-points) and 33 s (720 k-points) on 16 vCPUs.", "Our DFT code, r²SCAN single point (12 atoms, 300 k-points): 17 s on 16 vCPUs (AMD EPYC).", "Together these used 17 vCPU-minutes."]}}